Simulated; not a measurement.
{"formula": "SrAl2S4", "space_group": "Cccm", "property": "effective masses", "method": {"name": "r²SCAN without spin–orbit coupling or phonons, as the bare bands' conductivity masses, averaged over each edge's carriers at 300 K", "program": "The DFT code and BoltzTraP2 26.3.1", "known_error": "In our tests against HSE06 with spin–orbit coupling, r²SCAN's mean masses were 8% off for the electrons of 12 semiconductors and 13% off for the holes of nine, which were mostly too light."}, "notes": ["A carrier's mass is the harmonic mean over directions.", "The distance to the next band is the least at one k-point, among the states within 0.1 eV of the edge.", "Spin–orbit coupling splits a degenerate valence top, and can make the holes' density-of-states mass lighter.", "Coordinates of k are in the reciprocal axes of the conventional cell.", "The remaining notes are on the crystal's structure and ground state.", "A real form can lie above another if it is made at high pressure or temperature. DFT can also misrank two forms, as r²SCAN puts rutile above anatase, and hcp Co above bcc.", "The gap in r²SCAN is typically 20 to 30% too narrow, by our tests."], "caution": "The crystal's structure or ground state is in some doubt; see the notes after the results.", "structure": {"cell": {"a": 5.936, "b": 10.555, "c": 10.584}, "sites": [["Sr", "4a", 0, 0, 0.25], ["Al", "8l", 0.001, 0.2606, 0], ["S", "8k", 0.25, 0.25, 0.1614], ["S", "8l", 0.2337, 0.911, 0]], "relaxed_in": "r²SCAN", "starting_structure": "a calculated one from the Materials Project"}, "values": {"electron_mass_mₑ": 0.7, "electron_masses_by_direction_mₑ": {"along b": 0.52, "along a": 0.54, "along c": 1.9}, "electron_density_of_states_mass_mₑ": 1.0, "effective_density_of_conduction_states_at_300_K_per_cm3": 2.7e+19, "conduction_bottom_at": "Γ", "distance_to_the_next_conduction_band_eV": 0.2, "hole_mass_mₑ": 1.1, "hole_masses_by_direction_mₑ": {"along b": 0.62, "along a": 1.6, "along c": 1.7}, "hole_density_of_states_mass_mₑ": 3.0, "effective_density_of_valence_states_at_300_K_per_cm3": 1.3e+20, "valence_top_at": "zone-boundary point k = (0, 0, 0.5)", "distance_to_the_next_valence_band_eV": 0.0}, "ground_state": {"method": "r²SCAN", "program": "dft", "energy_above_hull_meV_per_atom": 9, "magnetic_order": "none"}, "notes_on_the_results": {"notes": ["Two bands meet at the valence top.", "The remaining notes are on the crystal's structure and ground state.", "The crystal lies 9 meV per atom above another structure of this formula, one from the Materials Project in space group Fddd."]}, "run_times": {"this_property": ["r²SCAN single point with band energies, 2 runs (14 atoms, 32 k-points): 8 s (bands at 1 k-point) and 17 s (bands at 40 k-points) on 4 vCPUs.", "r²SCAN single point with band energies, 5 runs (14 atoms, 32 k-points): from 7 s (bands at 150 k-points) to 21 s (bands at 320 k-points) on 16 vCPUs, summing to 65 s.", "BoltzTraP2, band interpolation and Boltzmann transport (14 atoms, 7 bands, 629 irreducible k-points): 22 s on 4 vCPUs (AMD EPYC).", "Together these used 20 vCPU-minutes."]}}